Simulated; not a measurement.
{"material": "amorphous SiO₂/largely crystalline HfO₂ with an oxide layer of 75% Sn and 25% Tc", "family": "dipole layers between amorphous silica and largely crystalline hafnia", "design": {"dopant": "Tc", "codopant": "Sn", "share": 75}, "added_cations_1e14_per_cm2": {"Sn": 5.44, "Tc": 1.81}, "method": "Learned potentials made this structure. NEP89 quenched the two films, and PET-MAD relaxed them, and then, with every mass set to 25 u, melted the middle of the stack at 5000 K, held it at 3200 K for 4.5 ps, cooled it to 1400 K in 9 ps and then to 100 K, and relaxed it. r²SCAN at 500 eV (PAW, Γ point, dipole correction) then relaxed it for up to 12 steps, towards 0.12 eV/Å. Atoms tagged 0 stayed where the potentials put them, and those tagged 2 moved as one body. The undoped stacks' and crystalline oxides' values were calculated beforehand in the DFT code, with the same PAW files. A threshold shift is the vacuum step of a blank, which is the same stack with a layer of HfO₂, less this stack's. In trials with Tc alone, no chain of bonds joined the silica to the hafnia in 8 of 11 cells. The shift of such a cell is that of two separate faces with the oxide between them, and not of a bonded gate stack.", "check_against_measurements": "This method missed its check: for six elements, differences between mean shifts were 0.32 V off, where 0.25 was allowed and predicting no change gives 0.44. That supports a large change's direction, and not its size. The other quantities are unchecked. No measured shift was compared for Sn. No measured shift was compared for Tc.", "limits": "There is no silicon channel, gate metal or fixed charge, and the layer was put at the interface by hand. The potentials have no explicit long-range electrostatics. PET-MAD's energies favour large dipoles more than r²SCAN's do, so it probably exaggerates differences between layers. The slab's free faces can set its gap. The melt's height is fixed by an assumed volume for each oxide, which the added thickness mostly repeats.", "note": "This is one small glass. Its step scatters from glass to glass by 0.6 to 1.2 V, depending on the layer, so only the mean of many is a prediction. A state's shares are as the DFT code divides it among the atoms, and another division would give other shares.", "zero_of_the_shifts": "The blank only adds HfO₂ to HfO₂, which should shift nothing, yet its vacuum step lies 0.26 ± 0.05 V from that of the stack with no layer, for an unknown cause. So the zero of these shifts is unsure by about that much, and those from the blank were mostly more negative than the measured ones.", "threshold_shift_of_all_cells_V": {"mean": 0.016, "standard_error": 0.079, "cells": 110, "mean_from_the_stack_with_no_layer": 0.303}, "r2SCAN": {"vacuum_step_hafnia_less_silica_eV": -2.302, "slab_gap_eV": 0.939, "highest_filled_state_shares": {"O": 0.96, "Si": 0.02, "Hf": 0.0, "Sn": 0.01, "Tc": 0.0}, "lowest_empty_state_shares": {"O": 0.45, "Si": 0.0, "Hf": 0.02, "Sn": 0.02, "Tc": 0.5}, "threshold_shift_V": 0.303, "largest_force_left_eV_per_angstrom": 0.81, "dopants": {"Sn": {"effective_coordination_number": 4.42, "oxygen_bond_angstrom": 2.031, "share_of_its_oxygens_on_Si": 0.33, "share_of_its_oxygens_on_Hf": 0.46}, "Tc": {"effective_coordination_number": 3.95, "oxygen_bond_angstrom": 1.729, "share_of_its_oxygens_on_Si": 0.11, "share_of_its_oxygens_on_Hf": 0.33}}, "Si_O_Si_bridges": 43, "oxygens_on_one_Si": 10, "O_O_bonds": 1}, "HSE06_on_that_structure": {"vacuum_step_hafnia_less_silica_eV": -2.405, "slab_gap_eV": 2.033}, "structure_from_the_learned_potentials": {"cell_angstrom": [10.5, 10.5, 30.0], "elements": "O O O O Si O O Si O O O Si O O Si O O Si O O O O O O O O O O Si O Si O Si O O Si O Si O O O O Si O Si O O Si O O Si Si Si O O Si O O O O O Si Si O Si Si O Si Si Si O O O O O O O O O O O Hf Hf O Hf Hf O O O O O O O O O O O O O Hf O Hf O Hf O O O Hf O O O O Hf O O O O O Hf O Hf O Hf Hf Hf Hf Hf Hf Hf Hf O O O Hf Hf O O Hf O O O Hf O Hf O Sn Sn O O O O O O O O Tc O Sn Tc Sn O Sn O O O O O Sn O O O", "tags": "101111010100111100110011010010011000100010010101010101110000000101001001112111112221212111222121222222121211122211112212112111112122122222221112111111111111111111111111111", "positions_angstrom": [[1.077, 1.915, 9.861], [8.316, 8.392, 5.412], [4.995, 2.278, 12.915], [0.53, 1.858, 12.421], [1.346, 2.689, 11.248], [0.287, 6.327, 12.884], [6.318, 6.711, 5.234], [4.014, 1.58, 11.815], [1.421, 1.264, 5.488], [5.1, 8.917, 13.017], [6.534, 1.057, 5.913], [5.37, 5.598, 5.925], [3.668, 9.682, 9.86], [4.37, 5.213, 9.61], [5.883, 8.449, 11.706], [0.836, 4.218, 11.356], [9.181, 1.003, 5.554], [1.27, 0.757, 8.785], [1.847, 4.172, 19.458], [8.927, 4.411, 12.518], [0.269, 9.429, 5.688], [5.67, 9.144, 5.72], [7.358, 7.72, 11.959], [2.975, 7.416, 8.919], [2.613, 5.385, 7.529], [6.868, 5.911, 10.261], [7.86, 4.992, 8.09], [8.038, 2.604, 7.27], [5.205, 3.81, 13.382], [3.978, 0.631, 5.688], [2.709, 4.539, 6.144], [9.297, 6.219, 10.05], [5.343, 5.748, 10.79], [3.137, 3.019, 6.442], [5.168, 0.045, 7.986], [8.206, 8.943, 8.313], [1.268, 9.705, 9.378], [0.126, 0.5, 6.071], [1.202, 4.577, 5.552], [2.591, 0.856, 7.858], [2.926, 2.747, 11.499], [9.595, 8.329, 7.734], [6.825, 8.054, 5.995], [6.074, 9.604, 10.534], [2.78, 1.459, 6.357], [4.86, 1.373, 10.408], [8.992, 4.563, 5.75], [8.004, 7.07, 10.57], [10.44, 6.802, 5.76], [3.223, 0.336, 12.417], [10.389, 5.257, 6.233], [2.459, 8.653, 9.893], [3.793, 6.082, 8.369], [8.145, 3.817, 16.905], [9.221, 3.576, 9.755], [0.508, 2.313, 13.986], [3.939, 5.173, 5.257], [8.042, 10.459, 7.747], [7.034, 8.044, 7.624], [0.086, 0.824, 7.684], [4.993, 6.322, 7.326], [9.786, 8.22, 6.119], [7.77, 4.099, 6.74], [8.232, 8.521, 9.84], [9.235, 4.966, 8.959], [5.008, 10.45, 9.622], [6.305, 4.276, 6.082], [5.329, 0.082, 6.363], [10.489, 4.781, 12.645], [7.97, 1.132, 6.635], [10.423, 5.112, 7.867], [2.222, 8.189, 11.414], [8.519, 6.51, 14.887], [7.268, 7.222, 20.891], [5.836, 7.184, 24.712], [9.977, 7.074, 21.048], [4.56, 3.744, 21.097], [7.302, 0.618, 20.499], [4.829, 0.14, 21.134], [7.488, 5.688, 18.946], [8.598, 1.932, 22.95], [1.878, 8.929, 24.338], [4.465, 0.18, 23.239], [3.604, 9.953, 15.12], [9.712, 3.682, 23.239], [6.1, 5.571, 20.635], [5.877, 5.427, 22.756], [4.812, 2.204, 18.925], [6.161, 9.24, 15.972], [4.707, 7.335, 21.101], [8.278, 7.178, 24.764], [3.026, 0.18, 24.763], [3.349, 5.431, 22.951], [9.312, 10.422, 17.282], [0.585, 7.182, 24.71], [9.722, 3.939, 20.928], [5.836, 3.68, 24.714], [0.628, 8.928, 22.753], [3.026, 3.68, 24.766], [1.878, 5.43, 24.338], [8.277, 0.179, 24.763], [7.13, 8.929, 24.34], [1.575, 5.987, 16.053], [1.878, 1.928, 24.338], [5.783, 5.993, 16.05], [0.626, 5.431, 22.752], [1.944, 6.862, 20.284], [0.921, 8.792, 20.622], [0.269, 3.04, 17.005], [3.349, 1.931, 22.95], [8.6, 8.929, 22.949], [8.598, 5.431, 22.948], [9.042, 0.125, 19.438], [4.693, 5.634, 19.186], [7.445, 0.864, 16.045], [8.734, 9.235, 14.733], [8.277, 3.682, 24.766], [5.876, 1.922, 22.756], [0.678, 5.34, 20.673], [0.626, 1.921, 22.754], [1.097, 4.659, 17.471], [10.191, 10.492, 21.027], [7.129, 1.928, 24.34], [6.202, 9.118, 20.706], [3.595, 7.616, 19.343], [8.708, 7.323, 19.338], [8.588, 3.954, 19.219], [5.857, 7.736, 17.133], [4.463, 3.681, 23.243], [5.773, 1.909, 20.642], [3.026, 7.18, 24.764], [5.877, 8.928, 22.756], [3.118, 4.357, 17.214], [9.715, 0.181, 23.237], [7.129, 5.43, 24.341], [3.349, 8.93, 22.949], [0.586, 3.682, 24.708], [4.464, 7.182, 23.24], [5.836, 0.181, 24.712], [0.585, 0.18, 24.71], [5.377, 8.6, 18.916], [3.628, 5.814, 15.681], [2.278, 0.582, 17.249], [9.715, 7.181, 23.237], [6.65, 3.788, 14.145], [3.064, 8.94, 13.082], [0.884, 7.204, 14.514], [4.374, 1.878, 16.102], [4.908, 7.26, 11.119], [2.589, 9.26, 19.744], [10.147, 5.501, 18.794], [4.093, 4.398, 14.385], [1.27, 9.071, 14.076], [10.235, 8.747, 19.058], [8.845, 2.034, 18.681], [7.991, 9.617, 16.143], [7.026, 3.66, 20.419], [9.099, 1.973, 16.59], [3.043, 0.918, 15.793], [8.101, 2.98, 11.323], [0.553, 3.942, 13.983], [7.414, 4.96, 15.468], [3.028, 7.109, 14.256], [1.914, 1.818, 14.7], [9.733, 6.601, 15.66], [7.921, 7.982, 17.299], [5.326, 4.739, 12.044], [3.799, 3.846, 19.087], [7.809, 9.091, 19.467], [9.731, 1.71, 14.732], [3.836, 7.3, 17.271]]}, "structure_after_r2SCAN": {"cell_angstrom": [10.5, 10.5, 30.0], "elements": "O O O O Si O O Si O O O Si O O Si O O Si O O O O O O O O O O Si O Si O Si O O Si O Si O O O O Si O Si O O Si O O Si Si Si O O Si O O O O O Si Si O Si Si O Si Si Si O O O O O O O O O O O Hf Hf O Hf Hf O O O O O O O O O O O O O Hf O Hf O Hf O O O Hf O O O O Hf O O O O O Hf O Hf O Hf Hf Hf Hf Hf Hf Hf Hf O O O Hf Hf O O Hf O O O Hf O Hf O Sn Sn O O O O O O O O Tc O Sn Tc Sn O Sn O O O O O Sn O O O", "tags": "101111010100111100110011010010011000100010010101010101110000000101001001112111112221212111222121222222121211122211112212112111112122122222221112111111111111111111111111111", "positions_angstrom": [[1.082, 1.976, 9.81], [8.316, 8.392, 5.412], [5.119, 2.351, 12.799], [0.899, 1.977, 12.378], [1.55, 2.79, 11.114], [0.596, 6.479, 12.856], [6.318, 6.711, 5.234], [4.183, 1.663, 11.678], [1.421, 1.264, 5.488], [5.3, 9.197, 12.92], [6.534, 1.057, 5.913], [5.37, 5.598, 5.925], [3.64, 9.795, 9.861], [4.391, 5.271, 9.635], [5.972, 8.39, 11.721], [0.934, 4.295, 11.294], [9.181, 1.003, 5.554], [1.27, 0.757, 8.785], [2.711, 4.539, 19.17], [9.24, 4.565, 12.882], [0.269, 9.429, 5.688], [5.67, 9.144, 5.72], [7.476, 7.703, 11.961], [3.026, 7.454, 8.931], [2.613, 5.385, 7.529], [6.799, 6.323, 9.977], [7.86, 4.992, 8.09], [8.038, 2.604, 7.27], [5.529, 3.857, 13.154], [3.978, 0.631, 5.688], [2.709, 4.539, 6.144], [9.28, 6.21, 10.073], [5.48, 5.786, 10.708], [3.137, 3.019, 6.442], [5.168, 0.045, 7.986], [8.206, 8.943, 8.313], [1.257, 9.717, 9.384], [0.126, 0.5, 6.071], [1.202, 4.577, 5.552], [2.591, 0.856, 7.858], [3.155, 2.841, 11.17], [9.595, 8.329, 7.734], [6.825, 8.054, 5.995], [6.057, 9.323, 10.355], [2.78, 1.459, 6.357], [5.137, 1.276, 10.404], [8.992, 4.563, 5.75], [8.061, 7.187, 10.498], [10.44, 6.802, 5.76], [3.304, 0.521, 12.351], [10.389, 5.257, 6.233], [2.479, 8.702, 9.877], [3.793, 6.082, 8.369], [8.629, 4.024, 16.418], [9.186, 3.631, 9.865], [0.999, 2.459, 13.918], [3.939, 5.173, 5.257], [8.042, 10.459, 7.747], [7.034, 8.044, 7.624], [0.086, 0.824, 7.684], [4.993, 6.322, 7.326], [9.786, 8.22, 6.119], [7.77, 4.099, 6.74], [8.379, 8.639, 9.855], [9.235, 4.966, 8.959], [5.07, 10.37, 9.589], [6.305, 4.276, 6.082], [5.329, 0.082, 6.363], [10.849, 4.932, 12.684], [7.97, 1.132, 6.635], [10.423, 5.112, 7.867], [2.309, 8.28, 11.414], [8.914, 6.757, 15.102], [8.164, 7.502, 20.552], [6.68, 7.586, 24.34], [10.867, 7.506, 20.699], [5.394, 4.158, 20.704], [8.131, 0.952, 20.284], [5.662, 0.541, 20.735], [8.243, 6.175, 18.37], [9.442, 2.335, 22.578], [2.722, 9.332, 23.967], [5.308, 0.583, 22.868], [3.961, 10.152, 15.316], [10.556, 4.085, 22.867], [6.91, 5.972, 20.301], [6.72, 5.83, 22.384], [5.743, 2.606, 18.543], [6.867, 8.953, 15.639], [5.527, 7.677, 20.722], [9.122, 7.581, 24.393], [3.87, 0.583, 24.391], [4.193, 5.833, 22.579], [9.82, 10.832, 17.042], [1.429, 7.585, 24.339], [10.545, 4.35, 20.526], [6.68, 4.082, 24.342], [1.472, 9.331, 22.382], [3.87, 4.082, 24.395], [2.722, 5.832, 23.967], [9.121, 0.582, 24.391], [7.974, 9.332, 23.968], [2.2, 6.285, 15.932], [2.722, 2.33, 23.967], [6.424, 6.011, 15.546], [1.47, 5.833, 22.381], [2.808, 7.242, 19.866], [1.799, 9.209, 20.234], [0.691, 3.368, 17.023], [4.193, 2.334, 22.578], [9.444, 9.332, 22.578], [9.442, 5.834, 22.577], [9.829, 0.53, 19.156], [5.646, 5.974, 18.685], [7.843, 0.957, 15.797], [9.309, 9.505, 14.548], [9.121, 4.084, 24.394], [6.72, 2.325, 22.385], [1.53, 5.756, 20.332], [1.47, 2.324, 22.383], [1.829, 4.88, 17.246], [11.09, 10.906, 20.661], [7.973, 2.331, 23.969], [6.996, 9.462, 20.335], [4.44, 7.999, 18.887], [9.599, 7.73, 18.994], [9.399, 4.373, 18.817], [6.853, 7.34, 16.989], [5.307, 4.084, 22.871], [6.667, 2.289, 20.277], [3.87, 7.582, 24.392], [6.721, 9.33, 22.384], [3.846, 4.589, 16.861], [10.558, 0.584, 22.866], [7.973, 5.832, 23.969], [4.193, 9.333, 22.578], [1.43, 4.085, 24.337], [5.308, 7.585, 22.868], [6.68, 0.584, 24.34], [1.429, 0.583, 24.339], [6.344, 8.72, 18.53], [4.271, 6.112, 15.365], [2.98, 1.258, 17.341], [10.558, 7.583, 22.866], [6.934, 3.661, 13.942], [3.26, 9.13, 12.957], [1.282, 7.388, 14.459], [5.015, 2.144, 15.771], [4.962, 7.104, 11.488], [3.471, 9.64, 19.305], [10.961, 5.908, 18.491], [4.45, 4.687, 13.974], [1.578, 9.276, 14.092], [11.094, 9.156, 18.691], [9.277, 2.425, 18.485], [8.402, 9.806, 15.898], [7.875, 4.153, 20.07], [9.562, 2.255, 16.425], [3.611, 1.238, 15.782], [8.437, 2.9, 11.55], [1.079, 4.09, 13.899], [8.095, 4.988, 14.754], [3.371, 7.342, 14.023], [2.359, 1.982, 14.677], [10.27, 6.646, 15.635], [8.756, 8.406, 17.107], [5.902, 4.585, 11.714], [4.655, 4.198, 18.7], [8.698, 9.456, 19.302], [10.15, 1.956, 14.593], [4.728, 7.481, 16.903]]}, "run_times": ["melt and quench of 2 cells with the learned potential PET-MAD, 64 runs (171 atoms): 4,347 to 7,940 s each on 4 vCPUs (AMD EPYC).", "r²SCAN relaxation, 126 runs (171 atoms): 133 to 1,594 s each on 16 vCPUs (AMD EPYC, Intel Xeon).", "HSE06 single point, 4 runs (171 atoms): 742 to 1,314 s each on 16 vCPUs (AMD EPYC)."]}